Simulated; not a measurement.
{"formula": "YCuZnAs2", "space_group": "P3m1", "property": "lattice thermal conductivity", "of": {"temperature_K": 600}, "method": {"name": "the phonons' Boltzmann equation with three-phonon, four-phonon and isotope scattering, and wave-like tunnelling between branches, on forces from r²SCAN", "program": "The DFT code, phono3py 4.13 and FourPhonon 1.3, with our own scripts for the force constants", "known_error": "In our tests near 300 K, some in PBEsol, crystals that were too anharmonic for this method or had imaginary modes came out at 0.3 to 4 times the measured value."}, "notes": ["The crystal is taken as perfectly ordered, and any mixing of its elements on one kind of site, as in a solid solution, would usually lower the conductivity, and greatly if their masses differ widely.", "An element's sites are numbered in the order in which the structure lists them.", "Wavevectors q are in the reciprocal axes of the conventional cell."], "caution": "Some of these results are doubtful; see the notes after them.", "structure": {"cell": {"a": 4.092, "c": 6.717}, "sites": [["Y", "1a", 0, 0, 0], ["Cu", "1b", "1/3", "2/3", 0.3427], ["Zn", "1c", "2/3", "1/3", 0.6059], ["As", "1b", "1/3", "2/3", 0.731], ["As", "1c", "2/3", "1/3", 0.2377]], "relaxed_in": "r²SCAN", "starting_structure": "a calculated one from the Materials Project"}, "values": {"conductivity_W_per_m_K": null}, "ground_state": {"method": "r²SCAN", "program": "dft", "energy_above_hull_meV_per_atom": 9, "magnetic_order": "none"}, "notes_on_the_results": {"notes": ["The conductivity isn't settled, since in displacements as large as thermal motion's at 600 K the cubic forces are 30.6% of the harmonic ones, and we trust force constants of the lattice at rest only up to 30%. The fitted force constants give no imaginary phonon.", "Its phonons' widths are on average 8.7% of their frequencies, where we trust this perturbation theory only up to 8%. The solution itself came to 1.50 W/(m K), as a mean over directions. That and the figures below may be far off, and count as no values. In our tests, crystals that were too anharmonic mostly came out at 0.4 to 0.9 times their measured conductivities, but CuI at 4 times. The force constants were fitted to the forces in 166 randomly displaced supercells, with Born charges found by perturbation theory with r²SCAN.", "By direction, the solution came to 1.87 W/(m K) in the plane of a and b, and 0.77 along c.", "The heat capacity is 2.10 MJ/(m³ K). In displacements as large as classical thermal motion's, the cubic forces are 31% of the harmonic ones. The strongest bonds set that figure, which says little of a loosely held atom. Over all the modes, most of which carry little heat, the phonons' widths are on average 8.7% of their frequencies. Four-phonon collisions make 30% of the scattering of those that carry the heat.", "Half of the heat is carried by phonons below 45 cm⁻¹, and nine tenths below 96, in a spectrum that reaches 245. Half is carried by free paths of over 13 nm, in modes that hold 0.91% of the heat capacity. Half is carried by phonons that are faster than 2.5 km/s, and half by those that live longer than 4.8 ps. These medians follow whichever modes still carry the heat, so more scattering can raise them. Those figures are of the mean over directions. In the worst one, half of the heat is carried by modes that hold 0.22% of the heat capacity, and the carriers' velocities have a median component that way of 1.8 km/s, and their lifetimes a median of 5.5 ps. In the best, those are 0.58%, 2.0 km/s and 4.6 ps.", "By frequency, in steps of 20 cm⁻¹ from zero, the shares of the heat are 12, 31, 30, 14, 3, 2, 2 and 3%, with 3% above 160. By branch, counted from the lowest at each wavevector, the first 6 carry 29, 36, 22, 2, 2 and 1%, and the other 9 together 8%.", "These are the 8 modes with the largest shares of the heat on this mesh of 2,601 wavevectors, each with its number of equivalent wavevectors, its frequency, speed and lifetime, and their joint share: branch 3 at q = (1/17, 0, 0), ×6, 28 cm⁻¹, 5.0 km/s, 21 ps, 7.2%; branch 2 at q = (1/17, 0, 0), ×6, 17 cm⁻¹, 2.9 km/s, 45 ps, 5.2%; branch 1 at q = (1/17, 0, 0), ×6, 10 cm⁻¹, 2.1 km/s, 38 ps, 2.2%; branch 2 at q = (1/17, 1/17, 1/9), ×12, 30 cm⁻¹, 2.9 km/s, 10 ps, 1.7%; branch 3 at q = (1/17, 1/17, 0), ×6, 47 cm⁻¹, 4.6 km/s, 7.6 ps, 1.7%; branch 1 at q = (1/17, 1/17, 1/9), ×12, 27 cm⁻¹, 2.8 km/s, 9.9 ps, 1.6%; branch 3 at q = (1/17, 1/17, 1/9), ×12, 50 cm⁻¹, 4.3 km/s, 4.1 ps, 1.5%; branch 3 at q = (0, 0, 1/9), ×2, 28 cm⁻¹, 4.9 km/s, 11 ps, 1.4%. The modes nearest Γ also stand for the longer waves that the mesh misses, so their shares, and those of the lowest frequencies, depend on the mesh. The four-phonon rates are sampled at random, so the lifetime and share of a mode that is scattered mostly that way can be far off.", "It would be 42% higher without four-phonon scattering, the same with one isotope of each element, and 1% lower by relaxation times, which treat every collision as resisting the flow. Tunnelling between modes gives 15% of it, or 0.22 W/(m K), which is left out of the shares of the heat above. Our own correction for the longest sound waves, which phono3py's mesh samples poorly, gives 9% of the conductivity. In grains of 100 nm, whose walls scatter every phonon, it is 1.25 W/(m K), or 83% as much. That includes 0.22 W/(m K) of tunnelling, which was calculated again with the walls' scattering added to the modes' widths. Of the heat in those grains, tunnelling aside, half is carried below 49 cm⁻¹ and nine tenths below 116, and the lowest three branches carry 84%. With tunnelling, the conductivity within such a grain is 1.54 W/(m K) along a, 1.54 along b and 0.67 along c. Tunnelling isn't calculated again for the mean values without four-phonon scattering and with one isotope of each element, but is held at 0.22 W/(m K).", "By the fitted force constants, the lowest optical mode at Γ is 65 cm⁻¹, moving the atoms mostly perpendicular to c, with 36% of its kinetic energy on As (21% on As1 and 15% on As2), 34% on Zn and 28% on Cu; and the lowest mode of the waves that double the cell, at A, is 19 cm⁻¹, moving the atoms mostly perpendicular to c, with 40% of its kinetic energy on As (22% on As2 and 19% on As1), 21% on Y, 20% on Cu and 18% on Zn. Under 40 cm⁻¹ the fit can be off by tens of cm⁻¹, and can hide a weak instability. A mode can be low because its atoms are heavy, so these shares needn't show which atom is held most loosely.", "At 600 K its phonons are strongly damped. Heat then also shifts their frequencies, which is left out, and can change the value by a third or more.", "A separate calculation of its harmonic spectrum, by frozen waves, found no imaginary mode at its own wavevectors.", "The remaining notes are on the crystal's structure and ground state.", "In r²SCAN, a gap as narrow as this crystal's is often half the real one, or less."]}, "run_times": {"this_property": ["Drawing of randomly displaced supercells: 1 s on 4 vCPUs (AMD EPYC).", "r²SCAN single point, 170 runs: from 8 s (20 atoms, 48 k-points) to 55 s (30 atoms, 100 k-points) on 16 vCPUs (AMD EPYC), summing to 52 min.", "r²SCAN DFPT permittivity and Born charges with their ground state (5 atoms, 450 k-points, 1,536-point k-mesh for the density and further k-points of its own for the field's response): 94 s on 16 vCPUs (AMD EPYC).", "phono3py and FourPhonon, phonon Boltzmann transport with three-phonon scattering and randomly sampled four-phonon processes, after a fit of force constants to given forces (5 atoms, 2,601 three-phonon q-points): 3.8 min on 16 vCPUs (AMD EPYC).", "Together these used 15 vCPU-hours."]}}